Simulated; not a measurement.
{"series": "Core levels after adsorption of the compounds MH4 on fluorinated monoclinic HfO₂(001), with 7.6 bridging F per nm²", "what_changes": "the central atom M", "about": "These values are gathered from the members' own records, and the series may have further members that aren't given here. A pair of members is compared in the methods that have both. The methods disagree on it if two put it in opposite orders, each by more than any stated margin, and it's otherwise too close to tell if one is within that margin. Signs are counted likewise. A percentage is null where the mean size is within the margin. Agreement between methods doesn't show that they're right.", "quantities": [{"quantity": "shift of the named atom's line from the free molecule's, in eV", "methods_and_checks": ["Plane-wave PAW DFT in VASP 6.6.1, as the difference of total energies with and without a core hole, corrected on a surface for the hole's periodic images. Each functional takes the same structure, which r²SCAN+rVV10 in our DFT code relaxed, mostly from a learned potential's proposal. Each element's binding energies are tied to one measured line, so the functionals' agreement on their size shows little, and it's their changes between members that test them. The runs have a frozen core, and on our test molecules r²SCAN's 2p shifts of Al, Si, P and S were on average 6 to 7% larger than all-electron PySCF's, by up to 0.6 eV, and some metals' were off by as large a share or more. A small shift whose initial- and final-state parts nearly cancel can be off by a larger one. A member with unlike atoms of an element gives the sort that its note names. Unless the quantity names an element, that atom can be of another element from one member to the next, as the one that binds comes first. Outside metals each face has its own zero, its vacuum level, so a change of binding energy between faces includes that of their potentials, and spectra wouldn't show it as it stands. Members can differ in their site and coverage, and their own records have the known errors."], "members": [{"member": "SiH4", "note": "2p3/2 of Si in SiH4, bonded to 4 H; counted from free SiH4's Si bonded to 4 H; its sort is unchecked against measurements", "r²SCAN": -0.27, "HSE06": -0.22, "PBEsol": -0.37}, {"member": "GeH4", "note": "3d5/2 of Ge in GeH4, bonded to 4 H; counted from free GeH4's Ge bonded to 4 H; its sort is unchecked against measurements", "r²SCAN": -0.25, "HSE06": -0.2, "PBEsol": -0.34}], "agreement": {"margin": 0.1, "all methods": {"on_each_member's_sign": {"agree": 2, "disagree": 0}, "on_each_pair's_order": {"agree": 0, "disagree": 0, "too_close_to_tell": 1}}, "HSE06 against r²SCAN": {"on_each_member's_sign": {"agree": 2, "disagree": 0}, "on_each_pair's_order": {"agree": 0, "disagree": 0, "too_close_to_tell": 1}, "mean_difference": 0.05, "mean_absolute_difference_as_percent_of_the_mean_size": 19.2, "mean_absolute_difference_in_changes_between_members_as_percent_of_their_mean_size": null}, "PBEsol against r²SCAN": {"on_each_member's_sign": {"agree": 2, "disagree": 0}, "on_each_pair's_order": {"agree": 0, "disagree": 0, "too_close_to_tell": 1}, "mean_difference": -0.095, "mean_absolute_difference_as_percent_of_the_mean_size": 36.5, "mean_absolute_difference_in_changes_between_members_as_percent_of_their_mean_size": null}}}, {"quantity": "shift from the substrate's own line, of a surface atom that the species has changed, in eV", "methods_and_checks": ["Plane-wave PAW DFT in VASP 6.6.1, as the difference of total energies with and without a core hole, corrected on a surface for the hole's periodic images. Each functional takes the same structure, which r²SCAN+rVV10 in our DFT code relaxed, mostly from a learned potential's proposal. Each element's binding energies are tied to one measured line, so the functionals' agreement on their size shows little, and it's their changes between members that test them. The runs have a frozen core, and on our test molecules r²SCAN's 2p shifts of Al, Si, P and S were on average 6 to 7% larger than all-electron PySCF's, by up to 0.6 eV, and some metals' were off by as large a share or more. A small shift whose initial- and final-state parts nearly cancel can be off by a larger one. A member with unlike atoms of an element gives the sort that its note names. Unless the quantity names an element, that atom can be of another element from one member to the next, as the one that binds comes first. Outside metals each face has its own zero, its vacuum level, so a change of binding energy between faces includes that of their potentials, and spectra wouldn't show it as it stands. Members can differ in their site and coverage, and their own records have the known errors."], "members": [{"member": "SiH4", "note": "4f7/2 of surface Hf bonded to 4 O, 2 F and H; its sort is unchecked against measurements", "r²SCAN": 0.14, "HSE06": 0.14, "PBEsol": 0.13}, {"member": "GeH4", "note": "4f7/2 of surface Hf bonded to 4 O, 2 F and H; its sort is unchecked against measurements", "r²SCAN": 0.12, "HSE06": 0.12, "PBEsol": 0.12}], "agreement": {"margin": 0.1, "all methods": {"on_each_member's_sign": {"agree": 2, "disagree": 0}, "on_each_pair's_order": {"agree": 0, "disagree": 0, "too_close_to_tell": 1}}, "HSE06 against r²SCAN": {"on_each_member's_sign": {"agree": 2, "disagree": 0}, "on_each_pair's_order": {"agree": 0, "disagree": 0, "too_close_to_tell": 1}, "mean_difference": 0.0, "mean_absolute_difference_as_percent_of_the_mean_size": 0.0, "mean_absolute_difference_in_changes_between_members_as_percent_of_their_mean_size": null}, "PBEsol against r²SCAN": {"on_each_member's_sign": {"agree": 2, "disagree": 0}, "on_each_pair's_order": {"agree": 0, "disagree": 0, "too_close_to_tell": 1}, "mean_difference": -0.005, "mean_absolute_difference_as_percent_of_the_mean_size": 3.8, "mean_absolute_difference_in_changes_between_members_as_percent_of_their_mean_size": null}}}]}